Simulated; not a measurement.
{"formula": "Ca2Ir2Si2C", "space_group": "C2/m", "property": "orbital make-up of the electronic states", "method": {"name": "r²SCAN, with Löwdin's projections of the states", "program": "our DFT code", "known_error": "In our tests on 61 crystals, our DFT code and VASP agreed within 0.05 eV on a centre and 1 point on a share nine times in ten, but another choice of orbitals often changes a share by 10 to 60% of itself, and typically moves a centre by 0.1 eV, or by 0.3 for an early metal's d and 0.7 for a metal's p."}, "notes": ["Our DFT code projects the states on free atoms' orbitals, made orthogonal by Löwdin's method, and our own script averages over energy, so counts and shares are approximate.", "A shell's centre is the mean energy of the middle 80% of its filled states, over all its element's atoms, and its marks are the means around their 10% and 90% points. Its count includes its share of the bonds, so a formally empty shell has one too.", "Energies are from the Fermi level, and states are counted down to −12 eV, or −17 for Si 3p and C 2p. A shell may have gaps between its marks, so its centre is a mean and needn't be a level. Weight in a distant band can pull a mark far out, and the centre too.", "Densities of states are of both spins, and are converged to about 5%, except beside narrow peaks and in dips. Those at the Fermi level are averaged over about 0.1 eV, so beside a steep edge they take in its tail.", "The rest of the states lies in shells that aren't named, such as most elements' outer s, or in no orbital, as between the atoms. Most metals' empty p shells aren't projected on, so their neighbours' counts and shares take in part of that weight.", "The empty d shell of Ca is projected on for the shares, and not for the counts.", "The d shell of Ca is wide enough to take in part of the neighbours' states, so its weight at the Fermi level can be too high.", "These states are calculated without spin–orbit coupling, which would split Ir 5d."], "structure": {"cell": {"a": 10.831, "b": 4.065, "c": 7.079, "beta": 129.33}, "sites": [["Ca", "4i", 0.4313, 0, 0.1615], ["Ir", "4i", 0.2013, 0, 0.3093], ["Si", "4i", 0.1477, 0, 0.5939], ["C", "2a", 0, 0, 0]], "relaxed_in": "r²SCAN", "starting_structure": "a calculated one from the Alexandria database"}, "values": {"filled_shells": {"Ir 5d": {"electrons_per_atom": 7.9, "centre_eV": -4.15, "lower_mark_eV": -6.6, "upper_mark_eV": -1.7}, "Si 3p": {"electrons_per_atom": 3.2, "centre_eV": -3.82, "lower_mark_eV": -6.7, "upper_mark_eV": -1.0}, "C 2p": {"electrons_per_atom": 3.3, "centre_eV": -5.04, "lower_mark_eV": -6.9, "upper_mark_eV": -1.5}}, "states_at_the_fermi_level_per_eV_per_atom": 0.5, "mean_states_per_eV_per_atom_in_ranges_from_the_fermi_level": {"−1.5 to 0 eV": 0.32, "−0.3 to 0 eV": 0.41, "0 to 0.3 eV": 0.44, "0 to 1.5 eV": 0.43}, "shares_at_the_fermi_level_percent": {"Ir 5d": 32, "Si 3p": 25, "Ca 3d": 24, "C 2p": 9, "the rest": 11}, "states_at_the_fermi_level_per_eV_per_atom_of_its_element": {"Ca 3d": 0.41, "Ir 5d": 0.57, "Si 3p": 0.43, "C 2p": 0.31}}, "ground_state": {"method": "r²SCAN", "program": "our DFT code", "energy_above_hull_meV_per_atom": 104, "magnetic_order": "none"}, "notes_on_the_results": {"notes": ["Within 1.5 eV of the Fermi level the density of states, per eV and atom and averaged over about 0.1 eV, is highest (0.71) at +1.35 eV. Within 1.5 eV of the Fermi level it is lowest (0.18) at +0.50 eV."]}, "run_times": {"this_property": ["Our DFT code, r²SCAN single point with density of states, 2 runs (7 atoms, 10×10×10 k-mesh, 19×19×19 k-mesh for the density of states): 54 to 66 s each on 16 vCPUs (Intel Xeon).", "Of these, the runs added for the analysis of the shells (methods run: r²SCAN) used 18 vCPU-minutes.", "Of these, the runs added for the analysis of the Fermi level (methods run: r²SCAN) used 14 vCPU-minutes.", "A calculation may also rest on runs that weren't added for it."]}}